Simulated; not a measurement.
{"formula": "GdN", "space_group": "Fm-3m", "property": "the band gap in LAK, TASK, mTASK or HLE17, semilocal stand-ins for a hybrid", "method": {"name": "a meta-GGA made for gaps, starting from the crystal as relaxed in r²SCAN", "program": "VASP 6.6.1", "settings": {"functional": "HLE17"}, "run_in": "HLE17", "in_general": "Each meta-GGA is self-consistent on the ground state's structure and magnetic order, without spin–orbit coupling. In our tests against measured gaps, mean errors for s–p semiconductors and wide-gap insulators were: TASK +0.1 and −0.5 eV, mTASK +0.4 and +0.5, LAK −0.2 and −2.4, HLE17 −0.3 and −1.7, and r²SCAN −0.6 and −2.5. All were low for oxides with empty d shells, and TASK averaged −0.7 in oxides and fluorides. VASP gives the levels, and our own scripts find the band edges. Any check in GPAW calls Libxc through a wrapper of our own for LAK and HLE17, and makes some of its PAW files afresh.", "caveats": ["In an insulator, potentials of this kind put the f levels of Gd too near the Fermi level. So a real gap that involves them usually comes out too small, and is often missing where the shell holds electrons.", "HLE17's authors scaled its exchange and correlation empirically, partly to match semiconductors' measured band gaps, and this crystal may have been among those used."]}, "notes": ["In an insulator, potentials of this kind put the f levels of Gd too near the Fermi level. So a real gap that involves them usually comes out too small, and is often missing where the shell holds electrons."], "values": {"band_gap_in_HLE17_in_eV": 0.23, "excess_of_the_least_direct_gap_over_the_band_gap_in_HLE17_in_eV": 0.38}, "structure": {"cell": {"a": 4.974}, "sites": [["Gd", "4a", 0, 0, 0], ["N", "4b", 0.5, 0.5, 0.5]], "relaxed_in": "r²SCAN", "starting_structure": "a measured one from the Crystallography Open Database"}, "notes_on_the_results": {"notes": ["Band gap in HLE17, by VASP, on the structure and in the magnetic order that r²SCAN gave: 0.23 eV, indirect, from Γ to X. Both edges belong to the majority spin. The least direct gap within one spin is 0.61 eV, at X.", "Band gap in r²SCAN itself, by our DFT code in the ground state: none, as the valence and conduction bands overlap, by at least 0.47 eV.", "Moments within atomic spheres in HLE17: Gd 6.89 μB (r²SCAN has 6.93)."]}, "run_times": {"this_calculation": ["VASP, HLE17 ground state and band-edge search, including its r²SCAN start (2 atoms, 9×9×9 k-mesh, spin-polarised): 3.3 min on 16 vCPUs (Intel Xeon)."]}}